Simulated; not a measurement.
{"series": "A molecule breaks one of a surface atom's bonds (the etchant: HCl; the proton's relay: none; the surface: Si(100)-(2×1), with one F on each dimer atom; the site: 1; the atom's end groups at first: F; the kind of bond: one to the solid; the earlier steps' gas: F₂)", "what_changes": "the number of earlier steps on that atom", "about": "These values are gathered from the members' own records, and the series may have further members that aren't given here. A pair of members is compared in the methods that have both. The methods disagree on it if two put it in opposite orders, each by more than any stated margin, and it's otherwise too close to tell if one is within that margin. Signs are counted likewise. A percentage is null where the mean size is within the margin. Agreement between methods doesn't show that they're right.", "quantities": [{"quantity": "the barrier from the lowest earlier minimum on the surface to the saddle, in eV", "methods_and_checks": ["Plane-wave PAW DFT on slabs in VASP 6.6.1, with no zero-point terms. A learned potential proposed the structures, r²SCAN+rVV10 converged them, and any other method is a single point on those. Where 17 saddles from the same search were set against experiments, mostly for small molecules on silicon and metals, r²SCAN+rVV10's energy from the gas was off by 0.38 eV on average (70% of their mean size), and too low in 16. Against seven measured activation energies of eliminations from silanes, halodisilanes and germanes in the gas, r²SCAN+rVV10 with zero-point terms was off by 0.18 eV on average (8%), and missed our mark on the changes between like reactions (0.28 eV off, or about 100% of their mean size). On those molecules ωB97M-V (7%) and CCSD(T) (5%) met our marks. The highest step of one atom's removal didn't predict the measured activation energies of eight whole etches of Si and SiO₂, and missed our mark. Three of those, all by halogens or their atoms, had a stage for which no path to a stable product was found, and the other five were off by 0.8 eV on average (about 80%). These checks, and any counts of repeated searches, are from calculations in our DFT code, another code. The quickest 26 of 28 steps that were searched afresh in both codes had the same sort of outcome, though in one a search found only a part of the path. Their r²SCAN+rVV10 barriers and other energies differed by a mean 0.018 eV (under 2%), and by at most 0.05 eV but for two reaction energies (0.13 and 0.28 eV), whose searches probably found different products. The other 2 weren't compared. RPBE has no dispersion term, so can put a state that dispersion binds, as it does a large adsorbed molecule, far too high. The methods' agreement is therefore also counted without it. A value “on a cluster” is a hybrid's on the slab, corrected to the named method on a cluster that is cut from it, and so isn't independent of that hybrid's."], "members": [{"member": "0, (*Si)₂(*SiF)SiF, bond to *SiF (a dimer bond)", "r²SCAN+rVV10": 1.33, "HSE06-D3(BJ)": 1.5, "rev-vdW-DF2": 1.25, "RPBE": 1.53, "ωB97M-V on a cluster": 1.63}, {"member": "1, (*Si)₂SiF₂, bond to *Si (a back bond)", "r²SCAN+rVV10": 1.68, "CCSD(T) on a cluster": 2.16, "HSE06-D3(BJ)": 1.84, "rev-vdW-DF2": 1.59, "RPBE": 1.72, "ωB97M-V on a cluster": 2.06}, {"member": "2, (*Si)SiF₃, bond to *Si (a back bond)", "note": "Earlier steps left its group in a pit, and the value includes the relief of any strain there.", "r²SCAN+rVV10": 1.65, "CCSD(T) on a cluster": 2.03, "HSE06-D3(BJ)": 1.82, "rev-vdW-DF2": 1.57, "RPBE": 2.0, "ωB97M-V on a cluster": 1.97}], "agreement": {"margin": 0.03, "all methods but RPBE and ωB97M-V on a cluster and CCSD(T) on a cluster": {"on_each_member's_sign": {"agree": 3, "disagree": 0}, "on_each_pair's_order": {"agree": 2, "disagree": 0, "too_close_to_tell": 1}}, "all methods": {"on_each_member's_sign": {"agree": 3, "disagree": 0}, "on_each_pair's_order": {"agree": 2, "disagree": 1}}, "HSE06-D3(BJ) against r²SCAN+rVV10": {"on_each_member's_sign": {"agree": 3, "disagree": 0}, "on_each_pair's_order": {"agree": 2, "disagree": 0, "too_close_to_tell": 1}, "mean_difference": 0.167, "mean_absolute_difference_as_percent_of_the_mean_size": 10.7, "mean_absolute_difference_in_changes_between_members_as_percent_of_their_mean_size": 2.9}, "rev-vdW-DF2 against r²SCAN+rVV10": {"on_each_member's_sign": {"agree": 3, "disagree": 0}, "on_each_pair's_order": {"agree": 2, "disagree": 0, "too_close_to_tell": 1}, "mean_difference": -0.0833, "mean_absolute_difference_as_percent_of_the_mean_size": 5.4, "mean_absolute_difference_in_changes_between_members_as_percent_of_their_mean_size": 2.9}, "RPBE against r²SCAN+rVV10": {"on_each_member's_sign": {"agree": 3, "disagree": 0}, "on_each_pair's_order": {"agree": 2, "disagree": 0, "too_close_to_tell": 1}, "mean_difference": 0.197, "mean_absolute_difference_as_percent_of_the_mean_size": 12.7, "mean_absolute_difference_in_changes_between_members_as_percent_of_their_mean_size": 88.6}, "ωB97M-V on a cluster against r²SCAN+rVV10": {"on_each_member's_sign": {"agree": 3, "disagree": 0}, "on_each_pair's_order": {"agree": 2, "disagree": 0, "too_close_to_tell": 1}, "mean_difference": 0.333, "mean_absolute_difference_as_percent_of_the_mean_size": 21.5, "mean_absolute_difference_in_changes_between_members_as_percent_of_their_mean_size": 22.9}, "CCSD(T) on a cluster against r²SCAN+rVV10": {"on_each_member's_sign": {"agree": 2, "disagree": 0}, "on_each_pair's_order": {"agree": 0, "disagree": 0, "too_close_to_tell": 1}, "mean_difference": 0.43, "mean_absolute_difference_as_percent_of_the_mean_size": 25.8, "mean_absolute_difference_in_changes_between_members_as_percent_of_their_mean_size": 333.3}}}, {"quantity": "the largest rise on the whole way from the reactants to the products, any desorption included, in eV", "methods_and_checks": ["Plane-wave PAW DFT on slabs in VASP 6.6.1, with no zero-point terms. A learned potential proposed the structures, r²SCAN+rVV10 converged them, and any other method is a single point on those. Where 17 saddles from the same search were set against experiments, mostly for small molecules on silicon and metals, r²SCAN+rVV10's energy from the gas was off by 0.38 eV on average (70% of their mean size), and too low in 16. Against seven measured activation energies of eliminations from silanes, halodisilanes and germanes in the gas, r²SCAN+rVV10 with zero-point terms was off by 0.18 eV on average (8%), and missed our mark on the changes between like reactions (0.28 eV off, or about 100% of their mean size). On those molecules ωB97M-V (7%) and CCSD(T) (5%) met our marks. The highest step of one atom's removal didn't predict the measured activation energies of eight whole etches of Si and SiO₂, and missed our mark. Three of those, all by halogens or their atoms, had a stage for which no path to a stable product was found, and the other five were off by 0.8 eV on average (about 80%). These checks, and any counts of repeated searches, are from calculations in our DFT code, another code. The quickest 26 of 28 steps that were searched afresh in both codes had the same sort of outcome, though in one a search found only a part of the path. Their r²SCAN+rVV10 barriers and other energies differed by a mean 0.018 eV (under 2%), and by at most 0.05 eV but for two reaction energies (0.13 and 0.28 eV), whose searches probably found different products. The other 2 weren't compared. RPBE has no dispersion term, so can put a state that dispersion binds, as it does a large adsorbed molecule, far too high. The methods' agreement is therefore also counted without it. A value “on a cluster” is a hybrid's on the slab, corrected to the named method on a cluster that is cut from it, and so isn't independent of that hybrid's."], "members": [{"member": "0, (*Si)₂(*SiF)SiF, bond to *SiF (a dimer bond)", "r²SCAN+rVV10": 1.33, "HSE06-D3(BJ)": 1.5, "rev-vdW-DF2": 1.25, "RPBE": 1.69, "ωB97M-V on a cluster": 1.63}, {"member": "1, (*Si)₂SiF₂, bond to *Si (a back bond)", "r²SCAN+rVV10": 1.68, "CCSD(T) on a cluster": 2.16, "HSE06-D3(BJ)": 1.84, "rev-vdW-DF2": 1.59, "RPBE": 1.93, "ωB97M-V on a cluster": 2.06}, {"member": "2, (*Si)SiF₃, bond to *Si (a back bond)", "note": "Earlier steps left its group in a pit, and the value includes the relief of any strain there.", "r²SCAN+rVV10": 1.65, "CCSD(T) on a cluster": 2.03, "HSE06-D3(BJ)": 1.82, "rev-vdW-DF2": 1.57, "RPBE": 2.13, "ωB97M-V on a cluster": 1.97}], "agreement": {"margin": 0.03, "all methods but RPBE and ωB97M-V on a cluster and CCSD(T) on a cluster": {"on_each_member's_sign": {"agree": 3, "disagree": 0}, "on_each_pair's_order": {"agree": 2, "disagree": 0, "too_close_to_tell": 1}}, "all methods": {"on_each_member's_sign": {"agree": 3, "disagree": 0}, "on_each_pair's_order": {"agree": 2, "disagree": 1}}, "HSE06-D3(BJ) against r²SCAN+rVV10": {"on_each_member's_sign": {"agree": 3, "disagree": 0}, "on_each_pair's_order": {"agree": 2, "disagree": 0, "too_close_to_tell": 1}, "mean_difference": 0.167, "mean_absolute_difference_as_percent_of_the_mean_size": 10.7, "mean_absolute_difference_in_changes_between_members_as_percent_of_their_mean_size": 2.9}, "rev-vdW-DF2 against r²SCAN+rVV10": {"on_each_member's_sign": {"agree": 3, "disagree": 0}, "on_each_pair's_order": {"agree": 2, "disagree": 0, "too_close_to_tell": 1}, "mean_difference": -0.0833, "mean_absolute_difference_as_percent_of_the_mean_size": 5.4, "mean_absolute_difference_in_changes_between_members_as_percent_of_their_mean_size": 2.9}, "RPBE against r²SCAN+rVV10": {"on_each_member's_sign": {"agree": 3, "disagree": 0}, "on_each_pair's_order": {"agree": 2, "disagree": 0, "too_close_to_tell": 1}, "mean_difference": 0.363, "mean_absolute_difference_as_percent_of_the_mean_size": 23.4, "mean_absolute_difference_in_changes_between_members_as_percent_of_their_mean_size": 65.7}, "ωB97M-V on a cluster against r²SCAN+rVV10": {"on_each_member's_sign": {"agree": 3, "disagree": 0}, "on_each_pair's_order": {"agree": 2, "disagree": 0, "too_close_to_tell": 1}, "mean_difference": 0.333, "mean_absolute_difference_as_percent_of_the_mean_size": 21.5, "mean_absolute_difference_in_changes_between_members_as_percent_of_their_mean_size": 22.9}, "CCSD(T) on a cluster against r²SCAN+rVV10": {"on_each_member's_sign": {"agree": 2, "disagree": 0}, "on_each_pair's_order": {"agree": 0, "disagree": 0, "too_close_to_tell": 1}, "mean_difference": 0.43, "mean_absolute_difference_as_percent_of_the_mean_size": 25.8, "mean_absolute_difference_in_changes_between_members_as_percent_of_their_mean_size": 333.3}}}, {"quantity": "the saddle's energy from the gas, in eV", "methods_and_checks": ["Plane-wave PAW DFT on slabs in VASP 6.6.1, with no zero-point terms. A learned potential proposed the structures, r²SCAN+rVV10 converged them, and any other method is a single point on those. Where 17 saddles from the same search were set against experiments, mostly for small molecules on silicon and metals, r²SCAN+rVV10's energy from the gas was off by 0.38 eV on average (70% of their mean size), and too low in 16. Against seven measured activation energies of eliminations from silanes, halodisilanes and germanes in the gas, r²SCAN+rVV10 with zero-point terms was off by 0.18 eV on average (8%), and missed our mark on the changes between like reactions (0.28 eV off, or about 100% of their mean size). On those molecules ωB97M-V (7%) and CCSD(T) (5%) met our marks. The highest step of one atom's removal didn't predict the measured activation energies of eight whole etches of Si and SiO₂, and missed our mark. Three of those, all by halogens or their atoms, had a stage for which no path to a stable product was found, and the other five were off by 0.8 eV on average (about 80%). These checks, and any counts of repeated searches, are from calculations in our DFT code, another code. The quickest 26 of 28 steps that were searched afresh in both codes had the same sort of outcome, though in one a search found only a part of the path. Their r²SCAN+rVV10 barriers and other energies differed by a mean 0.018 eV (under 2%), and by at most 0.05 eV but for two reaction energies (0.13 and 0.28 eV), whose searches probably found different products. The other 2 weren't compared. RPBE has no dispersion term, so can put a state that dispersion binds, as it does a large adsorbed molecule, far too high. The methods' agreement is therefore also counted without it. A value “on a cluster” is a hybrid's on the slab, corrected to the named method on a cluster that is cut from it, and so isn't independent of that hybrid's."], "members": [{"member": "0, (*Si)₂(*SiF)SiF, bond to *SiF (a dimer bond)", "r²SCAN+rVV10": 1.1, "HSE06-D3(BJ)": 1.31, "rev-vdW-DF2": 1.06, "RPBE": 1.69, "ωB97M-V on a cluster": 1.45}, {"member": "1, (*Si)₂SiF₂, bond to *Si (a back bond)", "r²SCAN+rVV10": 1.46, "CCSD(T) on a cluster": 1.98, "HSE06-D3(BJ)": 1.65, "rev-vdW-DF2": 1.41, "RPBE": 1.93, "ωB97M-V on a cluster": 1.87}, {"member": "2, (*Si)SiF₃, bond to *Si (a back bond)", "note": "Earlier steps left its group in a pit, and the value includes the relief of any strain there.", "r²SCAN+rVV10": 1.49, "CCSD(T) on a cluster": 1.9, "HSE06-D3(BJ)": 1.68, "rev-vdW-DF2": 1.43, "RPBE": 2.13, "ωB97M-V on a cluster": 1.84}], "agreement": {"margin": 0.03, "all methods but RPBE and ωB97M-V on a cluster and CCSD(T) on a cluster": {"on_each_member's_sign": {"agree": 3, "disagree": 0}, "on_each_pair's_order": {"agree": 2, "disagree": 0, "too_close_to_tell": 1}}, "all methods": {"on_each_member's_sign": {"agree": 3, "disagree": 0}, "on_each_pair's_order": {"agree": 2, "disagree": 1}}, "HSE06-D3(BJ) against r²SCAN+rVV10": {"on_each_member's_sign": {"agree": 3, "disagree": 0}, "on_each_pair's_order": {"agree": 2, "disagree": 0, "too_close_to_tell": 1}, "mean_difference": 0.197, "mean_absolute_difference_as_percent_of_the_mean_size": 14.6, "mean_absolute_difference_in_changes_between_members_as_percent_of_their_mean_size": 5.1}, "rev-vdW-DF2 against r²SCAN+rVV10": {"on_each_member's_sign": {"agree": 3, "disagree": 0}, "on_each_pair's_order": {"agree": 2, "disagree": 0, "too_close_to_tell": 1}, "mean_difference": -0.05, "mean_absolute_difference_as_percent_of_the_mean_size": 3.7, "mean_absolute_difference_in_changes_between_members_as_percent_of_their_mean_size": 5.1}, "RPBE against r²SCAN+rVV10": {"on_each_member's_sign": {"agree": 3, "disagree": 0}, "on_each_pair's_order": {"agree": 2, "disagree": 0, "too_close_to_tell": 1}, "mean_difference": 0.567, "mean_absolute_difference_as_percent_of_the_mean_size": 42.0, "mean_absolute_difference_in_changes_between_members_as_percent_of_their_mean_size": 43.6}, "ωB97M-V on a cluster against r²SCAN+rVV10": {"on_each_member's_sign": {"agree": 3, "disagree": 0}, "on_each_pair's_order": {"agree": 2, "disagree": 0, "too_close_to_tell": 1}, "mean_difference": 0.37, "mean_absolute_difference_as_percent_of_the_mean_size": 27.4, "mean_absolute_difference_in_changes_between_members_as_percent_of_their_mean_size": 15.4}, "CCSD(T) on a cluster against r²SCAN+rVV10": {"on_each_member's_sign": {"agree": 2, "disagree": 0}, "on_each_pair's_order": {"agree": 0, "disagree": 0, "too_close_to_tell": 1}, "mean_difference": 0.465, "mean_absolute_difference_as_percent_of_the_mean_size": 31.5, "mean_absolute_difference_in_changes_between_members_as_percent_of_their_mean_size": 366.7}}}, {"quantity": "the adsorption energy, in eV", "methods_and_checks": ["Plane-wave PAW DFT on slabs in VASP 6.6.1, with no zero-point terms. A learned potential proposed the structures, r²SCAN+rVV10 converged them, and any other method is a single point on those. Where 17 saddles from the same search were set against experiments, mostly for small molecules on silicon and metals, r²SCAN+rVV10's energy from the gas was off by 0.38 eV on average (70% of their mean size), and too low in 16. Against seven measured activation energies of eliminations from silanes, halodisilanes and germanes in the gas, r²SCAN+rVV10 with zero-point terms was off by 0.18 eV on average (8%), and missed our mark on the changes between like reactions (0.28 eV off, or about 100% of their mean size). On those molecules ωB97M-V (7%) and CCSD(T) (5%) met our marks. The highest step of one atom's removal didn't predict the measured activation energies of eight whole etches of Si and SiO₂, and missed our mark. Three of those, all by halogens or their atoms, had a stage for which no path to a stable product was found, and the other five were off by 0.8 eV on average (about 80%). These checks, and any counts of repeated searches, are from calculations in our DFT code, another code. The quickest 26 of 28 steps that were searched afresh in both codes had the same sort of outcome, though in one a search found only a part of the path. Their r²SCAN+rVV10 barriers and other energies differed by a mean 0.018 eV (under 2%), and by at most 0.05 eV but for two reaction energies (0.13 and 0.28 eV), whose searches probably found different products. The other 2 weren't compared. RPBE has no dispersion term, so can put a state that dispersion binds, as it does a large adsorbed molecule, far too high. The methods' agreement is therefore also counted without it. A value “on a cluster” is a hybrid's on the slab, corrected to the named method on a cluster that is cut from it, and so isn't independent of that hybrid's."], "members": [{"member": "0, (*Si)₂(*SiF)SiF, bond to *SiF (a dimer bond)", "r²SCAN+rVV10": -0.23, "HSE06-D3(BJ)": -0.19, "rev-vdW-DF2": -0.19, "RPBE": 0.16, "ωB97M-V on a cluster": -0.19}, {"member": "1, (*Si)₂SiF₂, bond to *Si (a back bond)", "r²SCAN+rVV10": -0.22, "CCSD(T) on a cluster": -0.18, "HSE06-D3(BJ)": -0.19, "rev-vdW-DF2": -0.18, "RPBE": 0.21, "ωB97M-V on a cluster": -0.19}, {"member": "2, (*Si)SiF₃, bond to *Si (a back bond)", "note": "Earlier steps left its group in a pit, and the value includes the relief of any strain there.", "r²SCAN+rVV10": -0.16, "CCSD(T) on a cluster": -0.13, "HSE06-D3(BJ)": -0.15, "rev-vdW-DF2": -0.13, "RPBE": 0.13, "ωB97M-V on a cluster": -0.13}], "agreement": {"margin": 0.03, "all methods but RPBE and ωB97M-V on a cluster and CCSD(T) on a cluster": {"on_each_member's_sign": {"agree": 3, "disagree": 0}, "on_each_pair's_order": {"agree": 2, "disagree": 0, "too_close_to_tell": 1}}, "all methods": {"on_each_member's_sign": {"agree": 0, "disagree": 3}, "on_each_pair's_order": {"agree": 0, "disagree": 1, "too_close_to_tell": 2}}, "HSE06-D3(BJ) against r²SCAN+rVV10": {"on_each_member's_sign": {"agree": 3, "disagree": 0}, "on_each_pair's_order": {"agree": 2, "disagree": 0, "too_close_to_tell": 1}, "mean_difference": 0.0267, "mean_absolute_difference_as_percent_of_the_mean_size": 13.1, "mean_absolute_difference_in_changes_between_members_as_percent_of_their_mean_size": 42.9}, "rev-vdW-DF2 against r²SCAN+rVV10": {"on_each_member's_sign": {"agree": 3, "disagree": 0}, "on_each_pair's_order": {"agree": 2, "disagree": 0, "too_close_to_tell": 1}, "mean_difference": 0.0367, "mean_absolute_difference_as_percent_of_the_mean_size": 18.0, "mean_absolute_difference_in_changes_between_members_as_percent_of_their_mean_size": 14.3}, "RPBE against r²SCAN+rVV10": {"on_each_member's_sign": {"agree": 0, "disagree": 3}, "on_each_pair's_order": {"agree": 0, "disagree": 1, "too_close_to_tell": 2}, "mean_difference": 0.37, "mean_absolute_difference_as_percent_of_the_mean_size": 182.0, "mean_absolute_difference_in_changes_between_members_as_percent_of_their_mean_size": 200.0}, "ωB97M-V on a cluster against r²SCAN+rVV10": {"on_each_member's_sign": {"agree": 3, "disagree": 0}, "on_each_pair's_order": {"agree": 2, "disagree": 0, "too_close_to_tell": 1}, "mean_difference": 0.0333, "mean_absolute_difference_as_percent_of_the_mean_size": 16.4, "mean_absolute_difference_in_changes_between_members_as_percent_of_their_mean_size": 14.3}, "CCSD(T) on a cluster against r²SCAN+rVV10": {"on_each_member's_sign": {"agree": 2, "disagree": 0}, "on_each_pair's_order": {"agree": 1, "disagree": 0}, "mean_difference": 0.035, "mean_absolute_difference_as_percent_of_the_mean_size": 18.4, "mean_absolute_difference_in_changes_between_members_as_percent_of_their_mean_size": 16.7}}}, {"quantity": "the reaction energy, in eV", "methods_and_checks": ["Plane-wave PAW DFT on slabs in VASP 6.6.1, with no zero-point terms. A learned potential proposed the structures, r²SCAN+rVV10 converged them, and any other method is a single point on those. Where 17 saddles from the same search were set against experiments, mostly for small molecules on silicon and metals, r²SCAN+rVV10's energy from the gas was off by 0.38 eV on average (70% of their mean size), and too low in 16. Against seven measured activation energies of eliminations from silanes, halodisilanes and germanes in the gas, r²SCAN+rVV10 with zero-point terms was off by 0.18 eV on average (8%), and missed our mark on the changes between like reactions (0.28 eV off, or about 100% of their mean size). On those molecules ωB97M-V (7%) and CCSD(T) (5%) met our marks. The highest step of one atom's removal didn't predict the measured activation energies of eight whole etches of Si and SiO₂, and missed our mark. Three of those, all by halogens or their atoms, had a stage for which no path to a stable product was found, and the other five were off by 0.8 eV on average (about 80%). These checks, and any counts of repeated searches, are from calculations in our DFT code, another code. The quickest 26 of 28 steps that were searched afresh in both codes had the same sort of outcome, though in one a search found only a part of the path. Their r²SCAN+rVV10 barriers and other energies differed by a mean 0.018 eV (under 2%), and by at most 0.05 eV but for two reaction energies (0.13 and 0.28 eV), whose searches probably found different products. The other 2 weren't compared. RPBE has no dispersion term, so can put a state that dispersion binds, as it does a large adsorbed molecule, far too high. The methods' agreement is therefore also counted without it. A value “on a cluster” is a hybrid's on the slab, corrected to the named method on a cluster that is cut from it, and so isn't independent of that hybrid's."], "members": [{"member": "0, (*Si)₂(*SiF)SiF, bond to *SiF (a dimer bond)", "r²SCAN+rVV10": -1.24, "HSE06-D3(BJ)": -1.09, "rev-vdW-DF2": -1.07, "RPBE": -0.37, "ωB97M-V on a cluster": -1.21}, {"member": "1, (*Si)₂SiF₂, bond to *Si (a back bond)", "r²SCAN+rVV10": -0.81, "CCSD(T) on a cluster": -0.75, "HSE06-D3(BJ)": -0.68, "rev-vdW-DF2": -0.68, "RPBE": -0.19, "ωB97M-V on a cluster": -0.83}, {"member": "2, (*Si)SiF₃, bond to *Si (a back bond)", "note": "Earlier steps left its group in a pit, and the value includes the relief of any strain there.", "r²SCAN+rVV10": -0.92, "CCSD(T) on a cluster": -1.09, "HSE06-D3(BJ)": -0.93, "rev-vdW-DF2": -0.9, "RPBE": -1.65, "ωB97M-V on a cluster": -1.08}], "agreement": {"margin": 0.03, "all methods but RPBE and ωB97M-V on a cluster and CCSD(T) on a cluster": {"on_each_member's_sign": {"agree": 3, "disagree": 0}, "on_each_pair's_order": {"agree": 3, "disagree": 0}}, "all methods": {"on_each_member's_sign": {"agree": 3, "disagree": 0}, "on_each_pair's_order": {"agree": 2, "disagree": 1}}, "HSE06-D3(BJ) against r²SCAN+rVV10": {"on_each_member's_sign": {"agree": 3, "disagree": 0}, "on_each_pair's_order": {"agree": 3, "disagree": 0}, "mean_difference": 0.09, "mean_absolute_difference_as_percent_of_the_mean_size": 9.8, "mean_absolute_difference_in_changes_between_members_as_percent_of_their_mean_size": 37.2}, "rev-vdW-DF2 against r²SCAN+rVV10": {"on_each_member's_sign": {"agree": 3, "disagree": 0}, "on_each_pair's_order": {"agree": 3, "disagree": 0}, "mean_difference": 0.107, "mean_absolute_difference_as_percent_of_the_mean_size": 10.8, "mean_absolute_difference_in_changes_between_members_as_percent_of_their_mean_size": 34.9}, "RPBE against r²SCAN+rVV10": {"on_each_member's_sign": {"agree": 3, "disagree": 0}, "on_each_pair's_order": {"agree": 2, "disagree": 1}, "mean_difference": 0.253, "mean_absolute_difference_as_percent_of_the_mean_size": 74.7, "mean_absolute_difference_in_changes_between_members_as_percent_of_their_mean_size": 372.1}, "ωB97M-V on a cluster against r²SCAN+rVV10": {"on_each_member's_sign": {"agree": 3, "disagree": 0}, "on_each_pair's_order": {"agree": 3, "disagree": 0}, "mean_difference": -0.05, "mean_absolute_difference_as_percent_of_the_mean_size": 7.1, "mean_absolute_difference_in_changes_between_members_as_percent_of_their_mean_size": 44.2}, "CCSD(T) on a cluster against r²SCAN+rVV10": {"on_each_member's_sign": {"agree": 2, "disagree": 0}, "on_each_pair's_order": {"agree": 1, "disagree": 0}, "mean_difference": -0.055, "mean_absolute_difference_as_percent_of_the_mean_size": 13.3, "mean_absolute_difference_in_changes_between_members_as_percent_of_their_mean_size": 209.1}}}]}